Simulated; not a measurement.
{"formula": "Rb2K3US6", "space_group": "C2/m", "property": "Bader charges", "method": {"name": "r²SCAN+rVV10, with Bader's analysis of the density", "program": "our DFT code", "known_error": "In our tests on over 100 crystals, our DFT code's and VASP's mean charges of an element differed by 0.01 e in the median, and by about 0.3 e at most, in perchlorates, where our DFT code's match a calculation with all the electrons."}, "notes": ["Sites are numbered by element in the order of the structure's list, and are given only where an element's atoms differ by 0.05 e or more.", "A Bader charge is not an oxidation state: in a salt it's usually smaller, and in an alloy it also counts how the atoms share the space.", "Our own script averages the atoms' charges, and gives any maximum of the density on a bond between two like atoms of a non-metal or metalloid to those atoms.", "Electrons between the atoms, as in an electride, count as an atom's unless the density has a maximum there.", "The values leave out spin–orbit coupling.", "The remaining notes are on the crystal's structure and ground state.", "r²SCAN+rVV10 can give a metal moments that are too large, or that the real one lacks, and can choose the wrong order."], "structure": {"cell": {"a": 7.916, "b": 13.445, "c": 7.36, "beta": 111.62}, "sites": [["Rb", "4g", 0, 0.1642, 0], ["K", "2c", 0, 0, 0.5], ["K", "4h", 0, 0.3191, 0.5], ["U", "2b", 0, 0.5, 0], ["S", "4i", 0.3148, 0, 0.2194], ["S", "8j", 0.2071, 0.3645, 0.2177]], "relaxed_in": "r²SCAN+rVV10", "starting_structure": "a calculated one from the Alexandria database"}, "values": {"mean_charges_e": {"Rb": 0.8, "K": 0.82, "U": 2.22, "S": -1.04}, "charges_of_unlike_sites_e": {"S1": -0.99, "S2": -1.07}, "mean_basin_volumes_Å3": {"Rb": 27.9, "K": 22.8, "U": 17.4, "S": 36.9}}, "ground_state": {"method": "r²SCAN+rVV10", "program": "our DFT code", "energy_above_hull_meV_per_atom": 87, "magnetic_order": "ferromagnetic"}, "notes_on_the_results": {"notes": ["The remaining notes are on the crystal's structure and ground state.", "The ground state's Fermi level lies about 0.2 eV below a gap of about 1.1 eV, with 1 hole between them for every 12 atoms."]}, "run_times": {"this_property": ["Our DFT code, r²SCAN+rVV10 single point with Bader charges (12 atoms, 288 k-points, spin-polarised): 94 s on 16 vCPUs (Intel Xeon)."]}}